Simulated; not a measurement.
{"property": "adsorption energy", "adsorbate": "SiCl4", "adsorbate_name": "silicon tetrachloride", "adsorbate_formula": "Cl4Si", "surface": "W(110), with half a layer of O in threefold hollows (2×1)", "series": ["Adsorption of the chlorosilanes on W(110), with half a layer of O in threefold hollows (2×1), changing the number of Cl", "Adsorption of the methylchlorosilanes on W(110), with half a layer of O in threefold hollows (2×1), changing the number of Cl", "Adsorption of the compounds SiX4 on W(110), with half a layer of O in threefold hollows (2×1), changing the ligands", "Adsorption of the compounds MCl4 on W(110), with half a layer of O in threefold hollows (2×1), changing the central atom M", "Adsorption of SiCl4 on metals with adsorbed O, changing the metal, with its usual cover of O"], "definition": "The energy of the slab with one adsorbate, less those of the relaxed clean slab and the free adsorbate, so that a negative one means binding. It has no zero-point, thermal or spin–orbit term.", "method": "Plane-wave PAW DFT, with a dipole correction and Gaussian smearing of 0.2 eV, extrapolated to none. r²SCAN+rVV10 relaxed the slabs at a cutoff of 570 eV with a Γ-centred 3×3 mesh. rev-vdW-DF2 and vdW-DF2 each relaxed the lowest structure and its references again, with no search of its own (so a looser form may be lower in it) and with the slab scaled to its own lattice, at 510 eV (570 for vdW-DF2). The free adsorbate is in a box, at Γ with 0.01 eV of smearing. The DFT code's cutoffs are the middle of a smooth edge, and its single points have its search for lower electronic states. The slab's runs have no spin.", "slab": "The slab was cut from the bulk crystal, with 4 atomic layers. The lowest 2 are held at the bulk's places. Its cell has 64 W and 8 O, and one adsorbate on one side, which is 0.88 per nm².", "search": "The learned potential PET-MAD with D3 and another learned potential proposed poses from 208 starts and 48 further moves. DFT took a few steps in 13 trials, and went on to relax 7. The search was for the whole molecule, and didn't look for its reactions, whose products may lie much lower. Starts were put in contact, so a barrier may lie between the gas and a structure here.", "known_errors": "This sort of face wasn't checked against measurements. On others r²SCAN+rVV10 mostly bound small adsorbates too strongly, with mean errors of 23% for atoms, radicals and CO on bare metals, 31% for other molecules there and 41% on bare conducting compounds. Against the RPA on its own structures, on Cu, Ru, Mo and TiN, r²SCAN+rVV10 bound molecules more strongly by 0.42 eV on average (44%, in 38 cases), and atoms and radicals by 0.45 eV (12%, in 17). rev-vdW-DF2 did so by 21% and 13%. In 70 random cases, two searches that were at least as thorough as this one differed by over 0.05 eV in five (by up to 1.2 eV, or about 50%), and in a sixth only one of them found a minimum with the molecule whole. So a lower structure is missed in a few per cent or more. In 25 cases, 1.3 to 2 times the area moved the energy by 0.02 eV on average (1%), and 0.19 at most. On ten metallic faces two more held layers moved CO's and O's energies by 0.06 eV on average (2%), and by 0.13 at most.", "adsorption_energy_eV": {"r²SCAN+rVV10": -0.52, "rev-vdW-DF2": -0.42, "vdW-DF2": -0.41}, "agreement": "The 3 functionals agree on the sign. They span 0.11 eV, or 21% of r²SCAN+rVV10's value.", "lower_product_from_another_start": {"about": "So in r²SCAN+rVV10 the whole adsorbate is at best metastable. The barrier to this wasn't calculated and may be high, and other products may lie lower.", "binding": "It is split into Cl3Si (bonded to the surface's O) and Cl (bonded to the surface's W). Within the adsorbate 1 Si–Cl bond opened.", "energy_from_the_same_zero_eV": {"r²SCAN+rVV10": -1.7, "rev-vdW-DF2": -1.4, "vdW-DF2": -1.07}}, "log10_of_the_desorption_rate_per_s": {"about": "Only an estimate, which takes the binding energy for the barrier. Its prefactor of 1e16 per second is assumed, and could be off by two or three powers of ten. Each 0.1 eV of error in the energy is about another, and r²SCAN+rVV10 mostly binds too strongly, so the true rate is probably higher, and may lie outside the range. A reaction may come first.", "150 °C": {"r²SCAN+rVV10": 10, "range_over_the_functionals": [10, 11]}, "300 °C": {"r²SCAN+rVV10": 11, "range_over_the_functionals": [11, 12]}}, "in_r²SCAN+rVV10": {"geometry": {"about": "A bond here is a distance within 0.4 Å of the sum of two covalent radii, or 0.3 Å with H.", "binding": "No atom of it is within bonding distance of the surface, and it has no ordinary hydrogen bond.", "pair_that_comes_nearest_to_a_bond_ang": {"adsorbate Cl to surface W": 3.61}, "height_of_its_lowest_Cl_over_the_outermost_O_ang": 2.29, "its_most_changed_bonds_free_and_adsorbed_ang": {"Si–Cl": [[2.022, 2.032], [2.022, 2.031], [2.022, 2.014], [2.022, 2.019]]}, "largest_move_in_the_slab_but_for_H_ang": {"O": 0.01}, "shortest_distance_to_its_periodic_images_ang": 7.65}, "parts_of_the_energy_eV": {"straining_the_slab": 0.0, "straining_the_adsorbate": 0.0, "joining_the_two_in_those_shapes": -0.52}, "rVV10's_term_within_the_whole_eV": -0.41, "bader_charges_e": {"net_on_the_adsorbate's_atoms": 0.0}, "dipole_of_the_free_adsorbate_debye": 0.0, "work_function_clean_and_covered_eV": [5.13, 4.84], "d_band_centre_of_the_clean_site_from_the_fermi_level_eV": {"W": -0.18}, "vibrations": {"about": "Harmonic and unscaled. The slab is fixed. Modes against the surface are rough, and those under 100 cm⁻¹ aren't listed.", "free_per_cm": [614, 611, 611, 416, 218, 218, 218, 145, 145], "adsorbed_per_cm": [618, 607, 582, 412, 218, 217, 214, 148, 145], "change_of_zero_point_energy_on_adsorption_eV": 0.01}, "structure": {"about": "In Å, from the slab's nearest atom, with z along the outward normal.", "cell_ang": [[10.951, 0.0, 0.0], [-3.65, 10.325, 0.0], [0.0, 0.0, 29.0]], "adsorbate": ["Si -2.20 0.59 3.22", "Cl -2.78 0.38 5.14", "Cl -2.34 -1.21 2.29", "Cl -3.44 1.91 2.30", "Cl -0.30 1.26 3.15"], "nearest_atoms_of_the_slab": ["O 0.00 0.00 0.00", "O -0.91 2.58 0.00", "O -4.57 -2.59 0.00", "W -1.44 -0.83 -1.19", "O -5.48 -0.01 0.00", "W -2.35 1.75 -1.20", "W -4.98 1.64 -1.14", "O -6.39 2.58 0.00", "W -4.07 -0.94 -1.14", "O 0.90 -2.59 0.00"]}}, "as_the_other_functionals_relaxed_it": {"rev-vdW-DF2": {"lattice_longer_by_percent": 0.3, "distance_from_its_Cl_to_W_ang": 3.63}, "vdW-DF2": {"lattice_longer_by_percent": 2.7, "distance_from_its_Cl_to_W_ang": 3.88}}, "orbital_levels_from_the_vacuum_eV": {"about": "An empty level within 1.2 eV of the vacuum is left out.", "r²SCAN+rVV10": {"free_adsorbate": {"highest_filled": -8.47, "lowest_empty": -1.39}}}, "runs_below": "They are those on the slab with its adsorbate, and any that ran out of memory. The references' had like inputs, and are left out with their warnings. The first steps were stopped after six on purpose, which the DFT code can call a failure.", "run_times": ["relaxations with a learned potential, and not DFT (77 atoms): 24 s on one shared H100.", "search for poses with the learned potential PET-MAD-S 1.6.0 and D3 (77 atoms): 758 s on 16 vCPUs (AMD EPYC).", "r²SCAN+rVV10 first steps from several poses in the DFT code, 4 runs (77 atoms): 927 to 1,996 s each on 8 vCPUs (AMD EPYC, Intel Xeon).", "r²SCAN+rVV10 relaxation, 6 runs (77 atoms): 186 to 523 s each on 8 vCPUs (AMD EPYC, Intel Xeon).", "r²SCAN+rVV10 forces at displaced structures, for vibrations, in the DFT code (77 atoms): 4,054 s on 8 vCPUs (AMD EPYC).", "r²SCAN+rVV10 single point, 5 runs (77 atoms): 204 to 1,009 s each on 16 vCPUs (AMD EPYC, Intel Xeon).", "run in the DFT code that needed more memory, 3 runs: 246 to 820 s each on 8 vCPUs (AMD EPYC, Intel Xeon).", "rev-vdW-DF2 relaxation, 2 runs (77 atoms): 245 to 426 s each on 8 vCPUs (AMD EPYC).", "rev-vdW-DF2 single point, 2 runs (77 atoms): 47 to 69 s each on 16 vCPUs (AMD EPYC, Intel Xeon).", "vdW-DF2 relaxation, 2 runs (77 atoms): 210 to 482 s each on 16 vCPUs (AMD EPYC).", "vdW-DF2 single point, 2 runs (77 atoms): 63 to 212 s each on 16 vCPUs (AMD EPYC, Intel Xeon)."]}